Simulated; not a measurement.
{"formula": "CrSeCl", "space_group": "P3m1", "property": "effective masses", "method": {"name": "r²SCAN+rVV10 without spin–orbit coupling or phonons, as the bare bands' conductivity masses, averaged over each edge's carriers at 300 K", "program": "The DFT code and BoltzTraP2 26.3.1", "known_error": "We have no test on magnets, whose masses depend strongly on the functional."}, "notes": ["A carrier's mass is the harmonic mean over directions.", "The distance to the next band is the least at one k-point, among the states within 0.1 eV of the edge.", "A density-of-states mass is that of one band with both spins which would hold as many carriers.", "The moments are held in their order, which a real crystal may have lost at 300 K. Another order, even of nearly the same energy, can halve or double a heavy mass.", "Coordinates of k are in the reciprocal axes of the conventional cell.", "The remaining notes are on the crystal's structure and ground state.", "Without a U, the gap in r²SCAN+rVV10 of a compound with moments on an open d shell can be several times too narrow.", "r²SCAN+rVV10 can choose the wrong magnetic order, or give one to a crystal that really has none."], "caution": "Some of these results are doubtful; see the notes after them.", "values": {"electron_mass_mₑ": 1.3, "electron_masses_by_direction_mₑ": {"in the ab plane": 1.1, "along c": 1.5}, "electron_density_of_states_mass_mₑ": 3.3, "effective_density_of_conduction_states_at_300_K_per_cm3": 1.5e+20, "conduction_bottom_at": "near k = (0.28, 0.28, 0)", "distance_to_the_next_conduction_band_of_its_spin_eV": 0.25, "distance_to_the_conduction_bottom_of_the_other_spin_eV": 0.56, "hole_mass_mₑ": 2.9, "hole_masses_by_direction_mₑ": {"in the ab plane": 2.5, "along c": 4.1}, "hole_density_of_states_mass_mₑ": 6.6, "effective_density_of_valence_states_at_300_K_per_cm3": 4.3e+20, "valence_top_at": "near k = (0, 0.2, 0.26)", "distance_to_the_next_valence_band_of_its_spin_eV": 0.0, "distance_to_the_valence_top_of_the_other_spin_eV": 0.09}, "structure": {"cell": {"a": 3.522, "c": 5.99}, "sites": [["Cr", "1a", 0, 0, 0], ["Se", "1b", "1/3", "2/3", 0.2305], ["Cl", "1c", "2/3", "1/3", 0.7604]], "relaxed_in": "r²SCAN+rVV10", "starting_structure": "a calculated one from the Alexandria database"}, "ground_state": {"method": "r²SCAN+rVV10", "program": "dft", "energy_above_hull_meV_per_atom": 0, "magnetic_order": "ferromagnetic"}, "notes_on_the_results": {"notes": ["HSE06 puts the valence top at Γ, so the holes' masses may differ from these."]}, "run_times": {"this_property": ["r²SCAN+rVV10 single point with band energies, 4 runs (3 atoms, 864 k-points, spin-polarised): from 15 s (bands at 2 k-points) to 39 s (bands at 292 k-points) on 4 vCPUs (Intel Xeon), summing to 1.8 min.", "r²SCAN+rVV10 single point with band energies, 2 runs (3 atoms, 864 k-points, bands at 320 k-points, spin-polarised): 9 to 22 s each on 16 vCPUs (Intel Xeon).", "BoltzTraP2, band interpolation and Boltzmann transport (3 atoms, 7 bands, 613 irreducible k-points): 14 s on 4 vCPUs (AMD EPYC).", "Together these used 16 vCPU-minutes."]}}